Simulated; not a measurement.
{"material": "amorphous Ga₀.₇Y₀.₃O₁.₅ on 4H-SiC", "family": "amorphous insulators on GaN and silicon carbide", "design": {"channel": "4H-SiC", "host": "Ga", "guest": "Y", "share": 0.3, "nitrogen": 0}, "what": "one cell of amorphous Ga₀.₇Y₀.₃O₁.₅", "formula": "Ga32Y14O69", "method": "Quenched from the melt with the learned potential PET-MAD, which also gave the vibrations, and relaxed with its cell in r²SCAN (our DFT code). The gap with vibrations is from one snapshot, so its difference from the gap at rest is noisy. A gap is at Γ. It passes over one filled level for every 20 anions, and up to as many empty ones that are spread over fewer than ten atoms. The optical permittivity is from r²SCAN in VASP.", "check_against_measurements": {"summary": "Barriers for holes were compared with 18 photoemission values from three groups, mostly of simple oxides on GaN. A change of insulator within one group's values was 0.63 eV off, against 1.03 eV for predicting no change, but among the metal oxides alone it was hardly better than predicting no change. Barriers for electrons failed the same check (1.6 eV off, no better than no change), and oxynitrides, the interface's own dipole and the other properties are unchecked.", "properties": {"barrier for holes": {"bar": "missed, with an error in a change of 0.63 eV, where 0.5 was allowed and predicting no change gives 1.03", "least_change_taken_as_resolved": "0.65 eV"}}, "failed": {"barrier for electrons": "an error in a change of 1.63 eV, against a bar of 0.50 and 1.60 for predicting no change"}}, "known_limit": "Against 12 measured cases on GaN and SiC, ten of this method's conduction edges were within about 0.8 eV, as often high as low. MgO's was about 3 eV too low, and that of an oxide of Al and Ti 1.5 eV too high. So a change in the barrier for electrons between insulators was no better than predicting none.", "caveats": ["By our own rule, a cell is partly crystallised if its cations' strongest Bragg peak is over half a perfect crystal's. Glassy ones have 0.15 to 0.4 of it, and some lie between.", "The hybrid's gaps of these glasses can miss those of real films by about 2 eV either way. Silica's is 9.9 eV against a measured 8.9 (Afanas'ev and Stesmans, 2000), and MgO's barriers on GaN are 2.3 eV for holes and 0.1 for electrons, against a measured 1.2 and 2.8 (Supardan and colleagues, 2019)."], "quench_ps": 13.8, "partly_crystallised": false, "density_g_cm3": 4.943, "optical_permittivity_zz": 3.438, "gap_ev": {"r2scan": 3.078, "hse06": 4.183, "dielectric_dependent_pbe0": 5.323, "dielectric_dependent_pbe0_with_vibrations": 5.099}, "cations": {"Ga": {"anions_around": 4.312, "median_bond_angstrom": 1.873}, "Y": {"anions_around": 6.714, "median_bond_angstrom": 2.334}}, "largest_force_left_ev_angstrom": 0.037, "structure_from_learned_potential": {"lattice_angstrom": [[11.619, 0.0, 0.0], [0.0, 11.619, 0.0], [0.0, 0.0, 11.619]], "sites_fractional": [["Ga", 0.6522, 0.6598, 0.1657], ["O", 0.7361, 0.5278, 0.2669], ["O", 0.8153, 0.2959, 0.7729], ["O", 0.1583, 0.4693, 0.3143], ["O", 0.6038, 0.8581, 0.6931], ["O", 0.2668, 0.8662, 0.002], ["Ga", 0.3128, 0.6905, 0.4518], ["Ga", 0.6824, 0.5894, 0.4065], ["O", 0.0877, 0.4581, 0.0319], ["Y", 0.3064, 0.3086, 0.1059], ["O", 0.6857, 0.266, 0.2956], ["O", 0.2195, 0.246, 0.9452], ["Y", 0.4574, 0.4427, 0.5938], ["Y", 0.9594, 0.9674, 0.3821], ["Y", 0.4999, 0.8676, 0.2846], ["O", 0.8607, 0.9519, 0.8943], ["O", 0.8597, 0.1055, 0.3072], ["Y", 0.6848, 0.0737, 0.3844], ["O", 0.5769, 0.3575, 0.7162], ["O", 0.1053, 0.9602, 0.5211], ["Ga", 0.7164, 0.8304, 0.4278], ["Ga", 0.0761, 0.2882, 0.0171], ["O", 0.1125, 0.92, 0.8018], ["O", 0.3556, 0.7044, 0.2945], ["Ga", 0.6121, 0.7321, 0.7937], ["Ga", 0.3182, 0.1522, 0.6316], ["O", 0.3311, 0.3071, 0.6577], ["O", 0.2918, 0.0972, 0.1176], ["O", 0.9256, 0.341, 0.3005], ["O", 0.6094, 0.7015, 0.3226], ["O", 0.8023, 0.9539, 0.5022], ["O", 0.15, 0.3905, 0.786], ["O", 0.6425, 0.8375, 0.9182], ["O", 0.7126, 0.2164, 0.535], ["Ga", 0.6916, 0.2499, 0.6893], ["Ga", 0.5023, 0.0798, 0.7886], ["O", 0.6512, 0.3289, 0.9621], ["O", 0.3039, 0.5025, 0.1467], ["O", 0.5705, 0.9136, 0.4649], ["Ga", 0.8353, 0.2331, 0.217], ["Ga", 0.4044, 0.2021, 0.3838], ["O", 0.3726, 0.7842, 0.5582], ["Y", 0.096, 0.2935, 0.3643], ["O", 0.8953, 0.8114, 0.7136], ["O", 0.9466, 0.0802, 0.6835], ["O", 0.3015, 0.2951, 0.3071], ["Ga", 0.6467, 0.3261, 0.4397], ["Ga", 0.9108, 0.0448, 0.0206], ["O", 0.1559, 0.698, 0.1442], ["O", 0.2208, 0.6186, 0.9059], ["Ga", 0.2147, 0.8022, 0.2621], ["Ga", 0.978, 0.8477, 0.8415], ["Ga", 0.1412, 0.0692, 0.1743], ["Y", 0.7814, 0.9672, 0.6948], ["O", 0.0125, 0.5614, 0.7577], ["Ga", 0.8079, 0.2957, 0.9478], ["O", 0.4312, 0.2141, 0.8462], ["O", 0.3061, 0.9212, 0.3264], ["Ga", 0.4349, 0.5978, 0.1845], ["Ga", 0.761, 0.8557, 0.0116], ["Ga", 0.4513, 0.0982, 0.1522], ["O", 0.1608, 0.7274, 0.3986], ["Ga", 0.8767, 0.4701, 0.2222], ["O", 0.8222, 0.1688, 0.0611], ["O", 0.5007, 0.7406, 0.1348], ["O", 0.3948, 0.4286, 0.897], ["O", 0.4353, 0.0428, 0.6446], ["O", 0.4789, 0.2493, 0.117], ["O", 0.0171, 0.7575, 0.9646], ["O", 0.074, 0.3284, 0.5543], ["O", 0.191, 0.1206, 0.7235], ["O", 0.1123, 0.0988, 0.3326], ["O", 0.641, 0.4716, 0.4995], ["O", 0.6543, 0.1062, 0.7566], ["O", 0.9662, 0.2797, 0.9128], ["O", 0.7788, 0.7162, 0.0926], ["Ga", 0.3219, 0.4562, 0.3301], ["O", 0.9983, 0.5807, 0.5228], ["Y", 0.1473, 0.4922, 0.6132], ["Y", 0.4585, 0.845, 0.9825], ["Y", 0.8609, 0.636, 0.6604], ["O", 0.5662, 0.5455, 0.0922], ["O", 0.3147, 0.5293, 0.4759], ["Y", 0.2338, 0.0384, 0.9165], ["Y", 0.9574, 0.77, 0.1563], ["O", 0.327, 0.5412, 0.6927], ["O", 0.4907, 0.2977, 0.4701], ["O", 0.4126, 0.9901, 0.876], ["O", 0.7593, 0.6943, 0.4988], ["O", 0.4751, 0.4775, 0.2906], ["O", 0.2934, 0.1336, 0.4775], ["O", 0.9841, 0.5852, 0.2345], ["O", 0.8594, 0.9273, 0.1128], ["Ga", 0.0978, 0.5138, 0.8788], ["Ga", 0.2935, 0.3192, 0.8167], ["O", 0.8162, 0.3784, 0.1053], ["O", 0.1172, 0.2505, 0.1623], ["Y", 0.6158, 0.3805, 0.1501], ["O", 0.0667, 0.0662, 0.0281], ["Ga", 0.1413, 0.5372, 0.1694], ["O", 0.9288, 0.7846, 0.3455], ["Ga", 0.5304, 0.3397, 0.8665], ["Ga", 0.0148, 0.6597, 0.3929], ["Ga", 0.0861, 0.0059, 0.6709], ["Ga", 0.3631, 0.5807, 0.8376], ["O", 0.7068, 0.62, 0.7562], ["O", 0.5165, 0.9652, 0.1171], ["O", 0.4913, 0.0938, 0.3113], ["O", 0.6957, 0.9117, 0.2917], ["Ga", 0.1743, 0.7461, 0.9884], ["Y", 0.9976, 0.2598, 0.7193], ["O", 0.0938, 0.9095, 0.2178], ["Ga", 0.217, 0.0085, 0.4194], ["Ga", 0.4832, 0.8894, 0.5933], ["O", 0.4659, 0.6958, 0.8542]]}, "structure_after_r2scan": {"lattice_angstrom": [[11.471, 0.051, 0.06], [0.051, 11.682, -0.35], [0.06, -0.35, 11.492]], "sites_fractional": [["Ga", 0.6413, 0.6402, 0.1686], ["O", 0.7308, 0.5174, 0.2595], ["O", 0.8245, 0.292, 0.766], ["O", 0.1637, 0.4678, 0.2961], ["O", 0.6058, 0.8614, 0.7029], ["O", 0.2662, 0.8696, 0.9901], ["Ga", 0.3047, 0.6849, 0.4462], ["Ga", 0.6801, 0.5827, 0.4048], ["O", 0.0636, 0.4606, 0.032], ["Y", 0.3117, 0.3057, 0.1262], ["O", 0.6871, 0.2639, 0.2908], ["O", 0.2273, 0.2551, 0.9538], ["Y", 0.4587, 0.4477, 0.6058], ["Y", 0.9761, 0.9866, 0.4175], ["Y", 0.4935, 0.8441, 0.3163], ["O", 0.8824, 0.9953, 0.8657], ["O", 0.8689, 0.1032, 0.3243], ["Y", 0.6776, 0.0638, 0.3865], ["O", 0.5839, 0.3587, 0.7122], ["O", 0.1418, 0.9492, 0.5208], ["Ga", 0.7704, 0.8175, 0.4076], ["Ga", 0.0774, 0.2928, 0.0194], ["O", 0.1207, 0.9204, 0.7968], ["O", 0.3389, 0.6841, 0.2861], ["Ga", 0.6183, 0.7405, 0.8067], ["Ga", 0.3336, 0.154, 0.6519], ["O", 0.328, 0.3132, 0.657], ["O", 0.2946, 0.0914, 0.1238], ["O", 0.9214, 0.3488, 0.2805], ["O", 0.5868, 0.6769, 0.3272], ["O", 0.8005, 0.9507, 0.5003], ["O", 0.1434, 0.3908, 0.79], ["O", 0.6468, 0.8372, 0.9389], ["O", 0.7106, 0.2128, 0.5286], ["Ga", 0.6951, 0.2459, 0.6869], ["Ga", 0.5097, 0.0752, 0.8148], ["O", 0.6503, 0.3027, 0.9493], ["O", 0.2905, 0.5039, 0.1], ["O", 0.5547, 0.9557, 0.474], ["Ga", 0.838, 0.2201, 0.2328], ["Ga", 0.4096, 0.201, 0.3866], ["O", 0.4052, 0.786, 0.5123], ["Y", 0.0883, 0.3002, 0.3594], ["O", 0.8926, 0.8094, 0.713], ["O", 0.9632, 0.0719, 0.6335], ["O", 0.2917, 0.2885, 0.3282], ["Ga", 0.6501, 0.3254, 0.4393], ["Ga", 0.9066, 0.0524, 0.0152], ["O", 0.1445, 0.7056, 0.1373], ["O", 0.2081, 0.6214, 0.9037], ["Ga", 0.2058, 0.8001, 0.2631], ["Ga", 0.9761, 0.8644, 0.8391], ["Ga", 0.1417, 0.0652, 0.1812], ["Y", 0.7831, 0.9668, 0.6945], ["O", 0.003, 0.5592, 0.7593], ["Ga", 0.8155, 0.3003, 0.9405], ["O", 0.4266, 0.2151, 0.8251], ["O", 0.3095, 0.9155, 0.3099], ["Ga", 0.4178, 0.5841, 0.1627], ["Ga", 0.6987, 0.8744, 0.0937], ["Ga", 0.4631, 0.0841, 0.1324], ["O", 0.1534, 0.7309, 0.4005], ["Ga", 0.8766, 0.4733, 0.1979], ["O", 0.8256, 0.1821, 0.0739], ["O", 0.4896, 0.7307, 0.1353], ["O", 0.3999, 0.4358, 0.882], ["O", 0.4124, 0.0171, 0.6924], ["O", 0.4826, 0.2362, 0.1027], ["O", 0.0083, 0.7759, 0.9616], ["O", 0.07, 0.3314, 0.5516], ["O", 0.1901, 0.1307, 0.7307], ["O", 0.1276, 0.1073, 0.3464], ["O", 0.6456, 0.4727, 0.502], ["O", 0.652, 0.1066, 0.7503], ["O", 0.9728, 0.2533, 0.9114], ["O", 0.7612, 0.7265, 0.123], ["Ga", 0.3186, 0.4483, 0.3432], ["O", 0.0026, 0.5824, 0.5197], ["Y", 0.143, 0.4941, 0.6202], ["Y", 0.4564, 0.84, 0.9931], ["Y", 0.8582, 0.6325, 0.6597], ["O", 0.5604, 0.5304, 0.0811], ["O", 0.3129, 0.5303, 0.482], ["Y", 0.2363, 0.0441, 0.9238], ["Y", 0.9444, 0.7864, 0.1512], ["O", 0.3193, 0.5531, 0.6935], ["O", 0.4905, 0.3121, 0.4643], ["O", 0.4401, 0.0228, 0.9437], ["O", 0.7715, 0.6867, 0.4868], ["O", 0.4477, 0.4495, 0.2522], ["O", 0.3326, 0.1163, 0.4938], ["O", 0.9783, 0.5936, 0.2339], ["O", 0.8451, 0.9385, 0.1014], ["Ga", 0.0844, 0.5155, 0.8831], ["Ga", 0.2889, 0.3255, 0.8212], ["O", 0.8112, 0.4135, 0.0643], ["O", 0.1164, 0.2476, 0.1632], ["Y", 0.62, 0.3672, 0.1371], ["O", 0.0687, 0.0536, 0.0343], ["Ga", 0.1414, 0.5443, 0.159], ["O", 0.9278, 0.7981, 0.3544], ["Ga", 0.5301, 0.3389, 0.8599], ["Ga", 0.0078, 0.6609, 0.3913], ["Ga", 0.1044, 0.0029, 0.6688], ["Ga", 0.3579, 0.5865, 0.8425], ["O", 0.6962, 0.6209, 0.7455], ["O", 0.5519, 0.949, 0.1331], ["O", 0.4957, 0.0996, 0.2973], ["O", 0.6926, 0.8876, 0.2918], ["Ga", 0.1653, 0.7559, 0.9834], ["Y", 0.0082, 0.2494, 0.7108], ["O", 0.0861, 0.9147, 0.2307], ["Ga", 0.2392, 0.0133, 0.4178], ["Ga", 0.4888, 0.8961, 0.5999], ["O", 0.4627, 0.7013, 0.8546]]}, "run_times": ["r²SCAN and HSE06 on the channel's crystal in our DFT code (8 atoms): 8 s on 16 vCPUs (Intel Xeon).", "melt, quench and vibrations of the glass with PET-MAD, 6 runs (115 atoms): 2,493 to 2,581 s each on 4 vCPUs (AMD EPYC).", "r²SCAN relaxation of the glass in our DFT code, 6 runs (115 atoms): 159 to 598 s each on 16 vCPUs (AMD EPYC, Intel Xeon).", "levels of the glass in our DFT code, once with HSE06 and twice with dielectric-dependent PBE0, 6 runs (115 atoms): 374 to 650 s each on 16 vCPUs (AMD EPYC).", "melt and quench of the insulator on the channel with PET-MAD, 10 runs (290 atoms): 979 to 1,820 s each on 16 vCPUs (AMD EPYC, Intel Xeon).", "r²SCAN relaxation of the stack in our DFT code, 10 runs (386 atoms): 219 to 975 s each on 16 vCPUs (Intel Xeon)."]}